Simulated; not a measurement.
{"series": "GaN with 4 La on cation sites, in a cell of 48 formula units, as a film", "what_changes": "the strain", "about": "These values are gathered from the members' own records, and the series may have further members that aren't given here. A pair of members is compared in the methods that have both. The methods disagree on it if two put it in opposite orders, each by more than any stated margin, and it's otherwise too close to tell if one is within that margin. Signs are counted likewise. A percentage is null where the mean size is within the margin. Agreement between methods doesn't show that they're right.", "quantities": [{"quantity": "the wurtzite phase's gap, in eV", "methods_and_checks": ["DFT, from structures that the learned potential PET-MAD proposed. Each semilocal functional has its own relaxations, and any other method is a single point on those of r²SCAN+rVV10. A film is a bulk cell, strained from its own composition's stress-free wurtzite phase. The gap counts a defect's level. The nearest checks against measurements follow. The HSE06 gap, against AlScN, AlBN, AlYN and ZnMgO films: 12% off on 13 values (mark 10%); the changes are 39% off; 7 of 8 go the right way. This missed our marks."], "members": [{"member": "-3%", "r²SCAN+rVV10": 1.97, "r²SCAN": 1.98, "PBEsol": 1.52, "LDA": 1.69, "HSE06": 2.9}, {"member": "-2%", "r²SCAN+rVV10": 1.95, "r²SCAN": 1.95, "PBEsol": 1.49, "LDA": 1.67, "HSE06": 2.87}, {"member": "-1%", "r²SCAN+rVV10": 1.91, "r²SCAN": 1.92, "PBEsol": 1.46, "LDA": 1.64, "HSE06": 2.84}, {"member": "0%", "r²SCAN+rVV10": 1.88, "r²SCAN": 1.88, "PBEsol": 1.43, "LDA": 1.61, "HSE06": 2.8}, {"member": "1%", "r²SCAN+rVV10": 1.84, "r²SCAN": 1.84, "PBEsol": 1.4, "LDA": 1.58, "HSE06": 2.75}, {"member": "2%", "r²SCAN+rVV10": 1.79, "r²SCAN": 1.79, "PBEsol": 1.36, "LDA": 1.54, "HSE06": 2.69}, {"member": "3%", "r²SCAN+rVV10": 1.74, "r²SCAN": 1.74, "PBEsol": 1.31, "LDA": 1.49, "HSE06": 2.63}], "agreement": {"margin": 0.03, "all methods": {"on_each_member's_sign": {"agree": 7, "disagree": 0}, "on_each_pair's_order": {"agree": 17, "disagree": 0, "too_close_to_tell": 4}}, "r²SCAN against r²SCAN+rVV10": {"on_each_member's_sign": {"agree": 7, "disagree": 0}, "on_each_pair's_order": {"agree": 18, "disagree": 0, "too_close_to_tell": 3}, "mean_difference": 0.00286, "mean_absolute_difference_as_percent_of_the_mean_size": 0.2, "mean_absolute_difference_in_changes_between_members_as_percent_of_their_mean_size": 4.6}, "PBEsol against r²SCAN+rVV10": {"on_each_member's_sign": {"agree": 7, "disagree": 0}, "on_each_pair's_order": {"agree": 17, "disagree": 0, "too_close_to_tell": 4}, "mean_difference": -0.444, "mean_absolute_difference_as_percent_of_the_mean_size": 23.8, "mean_absolute_difference_in_changes_between_members_as_percent_of_their_mean_size": 13.0}, "LDA against r²SCAN+rVV10": {"on_each_member's_sign": {"agree": 7, "disagree": 0}, "on_each_pair's_order": {"agree": 17, "disagree": 0, "too_close_to_tell": 4}, "mean_difference": -0.266, "mean_absolute_difference_as_percent_of_the_mean_size": 14.2, "mean_absolute_difference_in_changes_between_members_as_percent_of_their_mean_size": 14.8}, "HSE06 against r²SCAN+rVV10": {"on_each_member's_sign": {"agree": 7, "disagree": 0}, "on_each_pair's_order": {"agree": 18, "disagree": 0, "too_close_to_tell": 3}, "mean_difference": 0.914, "mean_absolute_difference_as_percent_of_the_mean_size": 48.9, "mean_absolute_difference_in_changes_between_members_as_percent_of_their_mean_size": 17.6}}}, {"quantity": "the barrier to uniform reversal by the layered hexagonal structure, in meV per formula unit", "methods_and_checks": ["DFT, from structures that the learned potential PET-MAD proposed. Each semilocal functional has its own relaxations, and any other method is a single point on those of r²SCAN+rVV10. A film is a bulk cell, strained from its own composition's stress-free wurtzite phase. A barrier is its top over the starting state, so it leaves out the larger climb from any lower structure on the way. Barriers have no measured values. The nearest checks against measurements follow, for r²SCAN+rVV10. The steepest slope of a uniform reversal's energy against its polarisation, in stress-free cells, against alloy films' coercive fields: 4.0 times as large on 9 values (mark 50%). This missed our marks. In clamped AlScN it's 6 times. Films switch by nuclei and moving walls. That slope's relative changes, against those of coercive fields: the changes are 39% off; 12 of 14 go the right way. This met our marks."], "members": [{"member": "-3%", "r²SCAN+rVV10": 560.3, "r²SCAN": 531.0, "PBEsol": 528.9, "LDA": 561.6, "HSE06": 536.6}, {"member": "-2%", "r²SCAN+rVV10": 552.6, "r²SCAN": 526.8, "PBEsol": 522.4, "LDA": 553.0, "HSE06": 533.6}, {"member": "-1%", "r²SCAN+rVV10": 536.1, "r²SCAN": 515.1, "PBEsol": 508.0, "LDA": 536.1, "HSE06": 523.3}, {"member": "0%", "r²SCAN+rVV10": 507.8, "r²SCAN": 492.7, "PBEsol": 480.2, "LDA": 506.9, "HSE06": 501.0}, {"member": "1%", "r²SCAN+rVV10": 470.7, "r²SCAN": 461.8, "PBEsol": 444.2, "LDA": 467.6, "HSE06": 468.4}, {"member": "2%", "r²SCAN+rVV10": 431.5, "r²SCAN": 427.8, "PBEsol": 405.9, "LDA": 426.2, "HSE06": 433.7}, {"member": "3%", "r²SCAN+rVV10": 392.1, "r²SCAN": 392.5, "PBEsol": 367.5, "LDA": 384.9, "HSE06": 398.1}], "agreement": {"margin": 2.0, "all methods": {"on_each_member's_sign": {"agree": 7, "disagree": 0}, "on_each_pair's_order": {"agree": 21, "disagree": 0}}, "r²SCAN against r²SCAN+rVV10": {"on_each_member's_sign": {"agree": 7, "disagree": 0}, "on_each_pair's_order": {"agree": 21, "disagree": 0}, "mean_difference": -14.8, "mean_absolute_difference_as_percent_of_the_mean_size": 3.0, "mean_absolute_difference_in_changes_between_members_as_percent_of_their_mean_size": 17.9}, "PBEsol against r²SCAN+rVV10": {"on_each_member's_sign": {"agree": 7, "disagree": 0}, "on_each_pair's_order": {"agree": 21, "disagree": 0}, "mean_difference": -27.7, "mean_absolute_difference_as_percent_of_the_mean_size": 5.6, "mean_absolute_difference_in_changes_between_members_as_percent_of_their_mean_size": 3.8}, "LDA against r²SCAN+rVV10": {"on_each_member's_sign": {"agree": 7, "disagree": 0}, "on_each_pair's_order": {"agree": 21, "disagree": 0}, "mean_difference": -2.11, "mean_absolute_difference_as_percent_of_the_mean_size": 0.5, "mean_absolute_difference_in_changes_between_members_as_percent_of_their_mean_size": 4.9}, "HSE06 against r²SCAN+rVV10": {"on_each_member's_sign": {"agree": 7, "disagree": 0}, "on_each_pair's_order": {"agree": 21, "disagree": 0}, "mean_difference": -8.06, "mean_absolute_difference_as_percent_of_the_mean_size": 2.1, "mean_absolute_difference_in_changes_between_members_as_percent_of_their_mean_size": 17.5}}}, {"quantity": "the barrier on the lowest free path found, in meV per formula unit", "methods_and_checks": ["DFT, from structures that the learned potential PET-MAD proposed. Each semilocal functional has its own relaxations, and any other method is a single point on those of r²SCAN+rVV10. A film is a bulk cell, strained from its own composition's stress-free wurtzite phase. A barrier is its top over the starting state, so it leaves out the larger climb from any lower structure on the way. On a free path the rows of atoms needn't reverse in step, so its barrier depends on the cell's size. The main method is r²SCAN+rVV10. The other methods have only the saddle that is highest in the main one. Barriers have no measured values. The nearest checks against measurements follow, for r²SCAN+rVV10. The steepest slope of a uniform reversal's energy against its polarisation, in stress-free cells, against alloy films' coercive fields: 4.0 times as large on 9 values (mark 50%). This missed our marks. In clamped AlScN it's 6 times. Films switch by nuclei and moving walls. That slope's relative changes, against those of coercive fields: the changes are 39% off; 12 of 14 go the right way. This met our marks."], "members": [{"member": "-3%", "r²SCAN+rVV10": 94.4, "r²SCAN": 86.8, "PBEsol": 88.3, "LDA": 95.8, "HSE06": 83.2}, {"member": "-2%", "r²SCAN+rVV10": 93.7, "r²SCAN": 87.2, "PBEsol": 87.4, "LDA": 94.0, "HSE06": 84.8}, {"member": "-1%", "r²SCAN+rVV10": 88.3, "r²SCAN": 81.6, "PBEsol": 82.7, "LDA": 89.1, "HSE06": 79.1}, {"member": "0%", "r²SCAN+rVV10": 88.3, "r²SCAN": 82.0, "PBEsol": 82.8, "LDA": 89.0, "HSE06": 79.6}, {"member": "1%", "r²SCAN+rVV10": 86.3, "r²SCAN": 81.1, "PBEsol": 81.0, "LDA": 86.4, "HSE06": 79.9}, {"member": "2%", "r²SCAN+rVV10": 81.8, "r²SCAN": 77.1, "PBEsol": 76.8, "LDA": 81.8, "HSE06": 75.9}, {"member": "3%", "r²SCAN+rVV10": 77.0, "r²SCAN": 72.4, "PBEsol": 71.7, "LDA": 76.8, "HSE06": 70.8}], "agreement": {"margin": 2.0, "all methods": {"on_each_member's_sign": {"agree": 7, "disagree": 0}, "on_each_pair's_order": {"agree": 17, "disagree": 0, "too_close_to_tell": 4}}, "r²SCAN against r²SCAN+rVV10": {"on_each_member's_sign": {"agree": 7, "disagree": 0}, "on_each_pair's_order": {"agree": 17, "disagree": 0, "too_close_to_tell": 4}, "mean_difference": -5.94, "mean_absolute_difference_as_percent_of_the_mean_size": 6.8, "mean_absolute_difference_in_changes_between_members_as_percent_of_their_mean_size": 18.3}, "PBEsol against r²SCAN+rVV10": {"on_each_member's_sign": {"agree": 7, "disagree": 0}, "on_each_pair's_order": {"agree": 17, "disagree": 0, "too_close_to_tell": 4}, "mean_difference": -5.59, "mean_absolute_difference_as_percent_of_the_mean_size": 6.4, "mean_absolute_difference_in_changes_between_members_as_percent_of_their_mean_size": 7.4}, "LDA against r²SCAN+rVV10": {"on_each_member's_sign": {"agree": 7, "disagree": 0}, "on_each_pair's_order": {"agree": 17, "disagree": 0, "too_close_to_tell": 4}, "mean_difference": 0.443, "mean_absolute_difference_as_percent_of_the_mean_size": 0.6, "mean_absolute_difference_in_changes_between_members_as_percent_of_their_mean_size": 9.0}, "HSE06 against r²SCAN+rVV10": {"on_each_member's_sign": {"agree": 7, "disagree": 0}, "on_each_pair's_order": {"agree": 17, "disagree": 0, "too_close_to_tell": 4}, "mean_difference": -8.07, "mean_absolute_difference_as_percent_of_the_mean_size": 9.3, "mean_absolute_difference_in_changes_between_members_as_percent_of_their_mean_size": 31.3}}}, {"quantity": "the polarisation that reverses by the layered hexagonal structure, in μC/cm²", "methods_and_checks": ["DFT, from structures that the learned potential PET-MAD proposed. Each semilocal functional has its own relaxations, and any other method is a single point on those of r²SCAN+rVV10. A film is a bulk cell, strained from its own composition's stress-free wurtzite phase. The nearest checks against measurements follow, for r²SCAN+rVV10. The polarisation, against the remanent one of AlScN, AlBN, AlYN, AlGdN, GaScN and ZnMgO films: 7% off on 15 values (mark 10%); the changes are 37% off; 6 of 6 go the right way. This met our marks."], "members": [{"member": "-3%", "r²SCAN+rVV10": 139.8, "r²SCAN": 138.7, "PBEsol": 139.3, "LDA": 142.5}, {"member": "-2%", "r²SCAN+rVV10": 135.1, "r²SCAN": 134.2, "PBEsol": 134.6, "LDA": 137.6}, {"member": "-1%", "r²SCAN+rVV10": 130.7, "r²SCAN": 129.9, "PBEsol": 130.2, "LDA": 133.0}, {"member": "0%", "r²SCAN+rVV10": 126.5, "r²SCAN": 125.8, "PBEsol": 126.0, "LDA": 128.6}, {"member": "1%", "r²SCAN+rVV10": 122.5, "r²SCAN": 122.0, "PBEsol": 122.0, "LDA": 124.4}, {"member": "2%", "r²SCAN+rVV10": 118.7, "r²SCAN": 118.4, "PBEsol": 118.2, "LDA": 120.5}, {"member": "3%", "r²SCAN+rVV10": 115.3, "r²SCAN": 115.0, "PBEsol": 114.7, "LDA": 116.8}], "agreement": {"margin": 0.3, "all methods": {"on_each_member's_sign": {"agree": 7, "disagree": 0}, "on_each_pair's_order": {"agree": 21, "disagree": 0}}, "r²SCAN against r²SCAN+rVV10": {"on_each_member's_sign": {"agree": 7, "disagree": 0}, "on_each_pair's_order": {"agree": 21, "disagree": 0}, "mean_difference": -0.657, "mean_absolute_difference_as_percent_of_the_mean_size": 0.5, "mean_absolute_difference_in_changes_between_members_as_percent_of_their_mean_size": 3.4}, "PBEsol against r²SCAN+rVV10": {"on_each_member's_sign": {"agree": 7, "disagree": 0}, "on_each_pair's_order": {"agree": 21, "disagree": 0}, "mean_difference": -0.514, "mean_absolute_difference_as_percent_of_the_mean_size": 0.4, "mean_absolute_difference_in_changes_between_members_as_percent_of_their_mean_size": 0.3}, "LDA against r²SCAN+rVV10": {"on_each_member's_sign": {"agree": 7, "disagree": 0}, "on_each_pair's_order": {"agree": 21, "disagree": 0}, "mean_difference": 2.11, "mean_absolute_difference_as_percent_of_the_mean_size": 1.7, "mean_absolute_difference_in_changes_between_members_as_percent_of_their_mean_size": 4.7}}}]}